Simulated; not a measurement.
{"material": "amorphous Zr₃₁Ti₂₈Al₂₃Lu₁₈ oxide", "family": "amorphous high-κ oxides", "design": {"base": "Ti", "second": "Lu", "second_percent": 18, "third": "Al", "third_percent": 23, "fourth": "Zr", "fourth_percent": 31, "nitrogen": 0}, "nominal_atomic_percent": {"Al": 8.23, "Lu": 6.44, "O": 64.22, "Ti": 10.02, "Zr": 11.09}, "method": "One cell of this glass, which learned potentials quenched from the melt and DFT then relaxed. One cell's values scatter about the glass's. Springs kept the hot anions from pairing. So fast a quench leaves more disorder than a real glass has, and the composition may really crystallise or unmix. VASP then calculated the cells in r²SCAN+rVV10 at one k-point, without spin. A cell counts as relaxed if no force is over 0.15 eV/Å. A learned potential proposes how the ions follow a strain or a field, and directions in which it slides are pinned. That can leave one cell's modulus a fifth too high. The moduli are Voigt's averages, an upper bound. Neighbours are counted within 1.32 times the cation's usual distance to its three nearest anions, and their means are over the cations. The mean bond length averages each kind of bond's median. The formation energy is from the elements' crystals and molecules, whose runs had their own cutoff and k-meshes, with no correction. The electrons' responses are plain r²SCAN's. The spectrum is of independent electrons on a finer mesh, with the empty bands raised by HSE06's shift. Tauc's line is fitted where α is 30,000 to 200,000 per cm, and no gap is given where it ends well below the cells' lowest transitions. The index is at 633 nm, from ε∞ in a finite field, with that spectrum's dispersion.", "check_against_measurements": {"summary": "Against measurements on dense films and bulk glasses of oxides and oxynitrides, this method's mean error, and its root-mean-square error in a change, were: density 1% low and 5% (45 cases); Young's modulus 18% low and 21% (29 cases); index 1% high and 3% (34 cases); dielectric constant κ 3% low and 37% (76 cases); Tauc gap 13% low and 23% (31 cases, and 1 with no value). Over amorphous materials of all sorts, they were 1% high and 2% for 50 bond lengths, and 1% high and 13% for 53 coordination numbers. No formation energy or thermal conductivity was compared.", "properties": {"density": {"bar": "met", "least_change_taken_as_resolved": "12%"}, "Young's modulus": {"bar": "missed, with an error in a change of 21% (23% among films), against a bar of 11% and 64% for predicting no change", "least_change_taken_as_resolved": "26%"}, "refractive index": {"bar": "missed, with an error in a change of 4.1% among films, against a bar of 3.5% and 19% for predicting no change", "least_change_taken_as_resolved": "7%"}, "dielectric constant κ": {"bar": "missed, with an error in a change of 37% (45% among films), against a bar of 15% and 90% for predicting no change", "least_change_taken_as_resolved": "57%"}, "Tauc gap": {"bar": "missed, with an error in a change of 23%, against a bar of 9% and 39% for predicting no change", "least_change_taken_as_resolved": "26%"}, "mean bond length": {"bar": "missed, with an error in a change of 2.7% among films, against a bar of 2% and 22% for predicting no change", "least_change_taken_as_resolved": "4%"}, "mean coordination number": {"bar": "missed, with an error in a change of 13% (15% among films), against a bar of 10% and 69% for predicting no change", "least_change_taken_as_resolved": "17%"}}}, "known_limit": "In the comparison with measurements, five of nine films with much La or Zr had a calculated κ of 1.6 to 1.8 times the measured one, though two of LaLuO₃ had a third too little. So a rise in κ that comes from adding either may not be real.", "atoms_in_the_cell": {"Al": 8, "Lu": 6, "O": 63, "Ti": 10, "Zr": 11}, "density_g_per_cm3": 5.087, "youngs_modulus_gpa": 111.845, "mean_coordination": 5.514, "mean_bond_length_angstrom": 2.02, "formation_energy_ev_per_atom": -3.464, "static_dielectric_constant": 15.589, "refractive_index": 2.057, "tauc_gap_ev": 4.397, "bulk_modulus_gpa": 98.568, "shear_modulus_gpa": 42.66, "electronic_dielectric_constant": 4.079, "hse06_gap_between_levels_at_gamma_ev": 4.468, "failures": [], "structure_from_the_learned_potential": {"cubic_cell_side_angstrom": 10.721, "positions_angstrom": {"Al": [[4.219, 7.578, 1.475], [6.068, 2.614, 1.245], [5.063, 5.737, 9.466], [8.34, 3.558, 2.282], [6.403, 2.761, 8.81], [9.071, 6.428, 9.648], [3.607, 3.377, 10.179], [7.43, 5.044, 7.54]], "Lu": [[5.928, 7.542, 6.718], [0.74, 2.202, 0.579], [9.273, 1.227, 7.193], [0.29, 4.251, 3.644], [5.603, 1.822, 6.067], [1.904, 6.772, 10.112]], "O": [[7.101, 2.144, 2.625], [9.175, 10.238, 0.418], [2.252, 2.446, 9.582], [3.29, 8.374, 0.106], [3.583, 8.506, 2.974], [10.218, 10.092, 7.633], [2.75, 4.827, 10.652], [7.622, 1.228, 5.666], [8.214, 2.559, 8.733], [6.929, 4.187, 1.141], [9.545, 8.084, 5.682], [8.074, 6.399, 0.397], [6.837, 7.971, 4.754], [5.021, 5.576, 2.92], [9.015, 5.2, 8.35], [9.955, 5.016, 5.571], [4.335, 3.011, 1.091], [7.511, 4.984, 3.463], [1.577, 3.488, 2.023], [8.928, 8.009, 8.96], [3.098, 0.718, 3.376], [9.228, 2.517, 0.876], [1.48, 2.711, 4.782], [9.398, 2.837, 3.613], [8.006, 10.659, 8.972], [0.348, 2.612, 7.401], [6.595, 1.773, 10.486], [2.084, 4.687, 6.57], [0.259, 8.298, 1.988], [1.955, 8.542, 7.497], [6.546, 3.586, 7.145], [0.611, 9.164, 10.2], [5.56, 1.307, 8.157], [3.326, 2.415, 6.88], [1.431, 7.219, 5.379], [7.348, 5.87, 5.998], [4.554, 0.016, 5.583], [1.379, 9.475, 4.27], [4.728, 3.27, 4.702], [10.14, 0.503, 5.214], [1.728, 0.271, 0.848], [4.01, 8.187, 6.012], [5.798, 10.269, 3.208], [10.635, 6.397, 3.428], [5.069, 6.14, 0.475], [0.995, 6.182, 8.206], [5.981, 7.919, 1.809], [10.546, 6.405, 10.67], [10.36, 1.22, 9.567], [2.58, 6.585, 1.766], [9.657, 4.782, 1.913], [2.847, 0.1, 8.77], [1.843, 0.276, 6.392], [5.079, 3.905, 9.353], [4.613, 5.794, 6.036], [4.621, 10.635, 0.135], [3.706, 6.536, 8.676], [10.706, 0.703, 2.482], [2.536, 4.957, 3.966], [6.454, 6.178, 8.478], [8.267, 7.236, 2.694], [8.438, 9.9, 3.105], [5.345, 9.228, 8.1]], "Ti": [[2.911, 3.677, 5.312], [4.15, 10.106, 3.835], [0.064, 9.919, 1.211], [6.999, 8.824, 3.143], [9.705, 9.55, 9.32], [9.757, 6.55, 1.643], [2.93, 10.145, 10.495], [6.742, 6.011, 1.679], [1.985, 1.688, 7.798], [8.708, 1.49, 10.222]], "Zr": [[3.26, 4.659, 1.985], [8.541, 1.018, 3.872], [3.532, 9.818, 7.087], [1.678, 7.601, 3.433], [0.094, 4.676, 7.294], [6.025, 10.575, 9.403], [0.482, 9.099, 6.137], [1.177, 0.803, 4.116], [8.797, 6.625, 4.677], [2.764, 6.65, 6.851], [5.803, 4.976, 4.646]]}}, "structure_relaxed_by_dft": {"cubic_cell_side_angstrom": 10.702, "positions_angstrom": {"Al": [[4.224, 7.575, 1.466], [6.054, 2.594, 1.245], [5.034, 5.723, 9.448], [8.325, 3.555, 2.291], [6.378, 2.751, 8.784], [9.035, 6.422, 9.622], [3.593, 3.365, 10.16], [7.413, 5.019, 7.532]], "Lu": [[5.901, 7.527, 6.72], [0.723, 2.182, 0.609], [9.253, 1.203, 7.171], [0.299, 4.253, 3.645], [5.595, 1.817, 6.038], [1.891, 6.817, 10.099]], "O": [[7.103, 2.111, 2.608], [9.142, 10.235, 0.413], [2.241, 2.433, 9.576], [3.316, 8.405, 0.109], [3.598, 8.463, 2.978], [10.222, 10.062, 7.639], [2.767, 4.837, 10.612], [7.615, 1.215, 5.627], [8.192, 2.579, 8.692], [6.907, 4.174, 1.152], [9.505, 8.069, 5.699], [8.048, 6.397, 0.388], [6.805, 7.931, 4.734], [5.028, 5.592, 2.913], [8.994, 5.188, 8.338], [9.93, 5.0, 5.564], [4.327, 3.007, 1.088], [7.518, 4.938, 3.479], [1.584, 3.507, 2.011], [8.867, 7.995, 8.926], [3.1, 0.678, 3.349], [9.21, 2.52, 0.881], [1.534, 2.712, 4.746], [9.4, 2.821, 3.611], [8.007, 10.667, 8.924], [0.349, 2.6, 7.37], [6.593, 1.782, 10.453], [2.055, 4.684, 6.551], [0.255, 8.262, 1.985], [1.942, 8.535, 7.503], [6.507, 3.577, 7.116], [0.564, 9.112, 10.198], [5.558, 1.284, 8.135], [3.334, 2.439, 6.874], [1.396, 7.203, 5.39], [7.332, 5.85, 5.997], [4.54, 0.008, 5.589], [1.398, 9.447, 4.258], [4.722, 3.267, 4.653], [10.138, 0.458, 5.202], [1.705, 0.25, 0.852], [3.983, 8.176, 5.981], [5.799, 10.246, 3.223], [10.603, 6.396, 3.433], [5.064, 6.145, 0.471], [0.985, 6.176, 8.198], [5.982, 7.92, 1.788], [10.506, 6.398, 10.64], [10.346, 1.232, 9.542], [2.578, 6.591, 1.734], [9.642, 4.773, 1.913], [2.856, 0.109, 8.776], [1.851, 0.286, 6.385], [5.064, 3.895, 9.332], [4.578, 5.763, 6.025], [4.652, 10.679, 0.175], [3.704, 6.56, 8.66], [10.684, 0.704, 2.487], [2.53, 5.006, 3.955], [6.437, 6.152, 8.471], [8.234, 7.195, 2.687], [8.453, 9.843, 3.083], [5.332, 9.199, 8.107]], "Ti": [[2.932, 3.711, 5.299], [4.149, 10.057, 3.853], [0.043, 9.888, 1.217], [6.99, 8.8, 3.134], [9.666, 9.522, 9.303], [9.732, 6.545, 1.641], [2.974, 10.176, 10.51], [6.724, 5.998, 1.668], [1.987, 1.69, 7.778], [8.694, 1.517, 10.182]], "Zr": [[3.264, 4.668, 1.971], [8.539, 1.0, 3.833], [3.521, 9.791, 7.097], [1.685, 7.566, 3.44], [0.084, 4.665, 7.294], [6.033, 10.546, 9.396], [0.47, 9.077, 6.123], [1.195, 0.799, 4.12], [8.777, 6.605, 4.679], [2.739, 6.636, 6.85], [5.804, 4.973, 4.643]]}}, "run_times": ["melt and quench on the learned potential PET-MAD-S 1.6 (with VASP's single points, to correct its pressure), 6 runs (98 to 103 atoms): 5,291 to 14,335 s each on 4 vCPUs (AMD EPYC).", "r²SCAN+rVV10 relaxation in VASP, 6 runs (98 to 103 atoms): 1,260 to 8,459 s each on 16 vCPUs (AMD EPYC, Intel Xeon).", "r²SCAN response to a field in VASP, 4 runs (98 to 103 atoms): 2,569 to 4,281 s each on 16 vCPUs (AMD EPYC, Intel Xeon).", "r²SCAN+rVV10 force constants in VASP, 4 runs (98 to 103 atoms): 828 to 2,090 s each on 16 vCPUs (AMD EPYC, Intel Xeon).", "r²SCAN+rVV10 elastic constants in VASP, 6 runs (98 to 103 atoms): 1,779 to 2,855 s each on 16 vCPUs (AMD EPYC, Intel Xeon).", "HSE06 levels in VASP, 4 runs (98 to 103 atoms): 230 to 601 s each on 16 vCPUs (AMD EPYC, Intel Xeon).", "r²SCAN optical spectrum in VASP, 4 runs (98 to 103 atoms): 699 to 2,424 s each on 16 vCPUs (AMD EPYC, Intel Xeon)."]}